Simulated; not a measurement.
{"formula": "AlSb", "space_group": "P6_3mc", "property": "Mössbauer parameters", "of": {"nucleus": "121Sb"}, "method": {"name": "r²SCAN+rVV10", "program": "dft", "known_error": "In our tests its isomer shifts missed 16 measured ones by 0.5 mm/s on average, and its quadrupole couplings missed 83 measured ones of various elements, three of them Sb's, by 10% in the median."}, "notes": ["The parameters are for atoms at rest. Velocities are for the γ ray of 37.13 keV. The coupling is eQVzz, for the ground level's tabulated quadrupole moment Q of −543 mb (Stone, IAEA, INDC(NDS)-0833, 2021).", "The isomer shift is against InSb, from the density at the nucleus by a straight line that is fitted to the measured shifts of 16 sites. In our tests that line put InSb itself at +0.47 mm/s, and not at zero. How well it ranks similar crystals hasn't been tested.", "Spin–orbit coupling is left out, which can move the gradients at and beside Sb. In our tests it moved some heavy elements' by next to nothing, and Bi's in Bi₂Se₃ by over half.", "The remaining notes are on the crystal's structure and ground state.", "The gap in r²SCAN+rVV10 is typically 20 to 30% too narrow, by our tests.", "With spin–orbit coupling a gap in r²SCAN+rVV10 is usually too narrow, so it needn't be nearer the real one than the gap without."], "structure": {"cell": {"a": 4.339, "c": 7.156}, "sites": [["Al", "2b", "1/3", "2/3", 0], ["Sb", "2b", "1/3", "2/3", 0.3736]], "relaxed_in": "r²SCAN+rVV10", "starting_structure": "a calculated one from the Materials Project"}, "values": {"sites": {"Sb": {"isomer_shift_mm_per_s": 1.49, "quadrupole_coupling_mm_per_s": -0.64, "Vzz_1e21_V_per_m2": 1.47, "asymmetry": 0, "Vzz_axis": "along c (towards a neighbouring Al)"}}}, "ground_state": {"method": "r²SCAN+rVV10", "program": "dft", "energy_above_hull_meV_per_atom": 7, "magnetic_order": "none"}, "notes_on_the_results": {"notes": ["By Löwdin's projections, Sb's valence shell holds 1.41 s and 3.64 p electrons, of which the p orbital along the axis of Vzz holds 1.21 electrons, and the two across it 1.22 each on average. These counts move charge from anions to cations, so they compare only between sites with like neighbours, and to about 0.03 electron. In our tests an imbalance of under 0.2 electron followed the gradient poorly. In a few test crystals an s electron was worth about −19 mm/s of shift, and a p electron +1.", "The remaining notes are on the crystal's structure and ground state.", "The crystal lies 7 meV per atom above another structure of this formula, a measured one (COD 9008832) in space group F-43m."]}, "run_times": {"this_property": ["r²SCAN+rVV10 single point with electric field gradients (4 atoms, 486 k-points): 8 s on 4 vCPUs (AMD EPYC).", "r²SCAN+rVV10 single point (4 atoms, 486 k-points): 7 s on 4 vCPUs (AMD EPYC).", "Together these used 60 vCPU-seconds."]}}